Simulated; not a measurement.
{"formula": "PdTi3Te6", "space_group": "R-3", "property": "relaxed structure and formation energy", "method": {"name": "r²SCAN", "program": "dft", "known_error": "On compounds other than oxides and halides in our tests, it missed measured formation enthalpies by 0.06 eV per atom and volumes by 1.6% on average. Its competing phases and elements may have used any of our builds. Put on one zero, their energies agreed within 0.13 meV per atom in nine of ten, but about one magnetic run in fifty ended in another state."}, "notes": ["A learned potential took the relaxation's first steps, and DFT finished it. No distortion of lower symmetry was looked for, except any that an order of spins or orbitals brings, so the crystal may be unstable against one.", "The values with spin–orbit coupling rest on a further run, with no atom moved. All the others leave it out.", "The hull is built from a list of measured and predicted phases of these elements, in the same method. Most of those were relaxed by a learned potential and then loosely by DFT, which in a few left the potential's cell as it was.", "In our tests the cohesive energies of 22 transition metals missed by 0.4 eV per atom on average, and a compound carries its elements' errors in proportion.", "The states at the Fermi level are averaged over about 0.1 eV.", "A label such as Ti1 counts that element's sites, in the structure's order.", "Our list of phases has no other structure of this formula, so none was compared."], "structure": {"cell": {"a": 6.681, "c": 19.739}, "sites": [["Pd", "3a", 0, 0, 0], ["Ti", "3b", 0, 0, 0.5], ["Ti", "6c", 0, 0, 0.1634], ["Te", "18f", 0.0018, 0.3428, 0.9178]], "relaxed_in": "r²SCAN", "before_relaxation": {"source": "a calculated one from the Open Quantum Materials Database", "space_group": "R-3", "cell": {"a": 6.628, "c": 19.663}, "sites": [["Pd", "3a", 0, 0, 0], ["Ti", "3b", 0, 0, 0.5], ["Ti", "6c", 0, 0, 0.1622], ["Te", "18f", 0.0031, 0.3478, 0.919]]}}, "values": {"formation_energy_eV_per_atom": -0.753, "energy_above_hull_meV_per_atom": 27, "cohesive_energy_eV_per_atom": 3.93, "band_gap_eV": 0.0, "states_at_fermi_level_per_eV_per_atom": 0.48, "unenhanced_sommerfeld_coefficient_mJ_per_K2_per_mol_of_atoms": 1.13, "density_g_per_cm3": 6.63, "volume_Å3_per_atom": 25.43, "magnetic_order": "none", "formation_energy_with_spin_orbit_eV_per_atom": -0.747, "band_gap_with_spin_orbit_eV": 0.0, "states_at_fermi_level_with_spin_orbit_per_eV_per_atom": 0.5, "dimensions_of_bonding": 3, "is_polar": false, "nearest_neighbours_Å": {"Ti–Te": 2.77, "Pd–Te": 2.8}, "neighbours": {"Pd": "6 Te at 2.80 Å and 2 Ti at 3.23 Å [PdTe₆ octahedron]", "Ti1": "6 Te at 2.77 Å [TiTe₆ octahedron]", "Ti2": "6 Te at 2.79 Å and 1 Pd at 3.23 Å [TiTe₆ octahedron, angles 86 to 93°]", "Te": "3 Ti (1 at 2.77 and 2 at 2.79 Å) and 1 Pd at 2.80 Å"}, "shortest_distances_of_other_pairs_Å": {"Ti–Ti": 3.86}, "lowest_mixture_of_other_formulas": [{"formula": "TiTe2", "space_group": "P-3m1", "share_of_atoms": 0.85, "formation_energy_eV_per_atom": -0.826, "structure_is_from": "the Materials Project"}, {"formula": "Pd3Te2", "space_group": "R32", "share_of_atoms": 0.083, "formation_energy_eV_per_atom": -0.398, "structure_is_from": "OQMD"}, {"formula": "TiPd3", "space_group": "P6_3/mmc", "share_of_atoms": 0.067, "formation_energy_eV_per_atom": -0.658, "structure_is_from": "the Materials Project"}], "energy_above_that_mixture_meV_per_atom": 27}, "notes_on_the_results": {"notes": ["Through its 6 Te, Pd shares faces with 2 Ti, and corners with 12 Ti. Through its 6 Te, Ti1 shares edges with 6 Ti, and corners with 6 Pd. Through its 6 Te, Ti2 shares a face with 1 Pd, edges with 6 Ti, and corners with 3 Pd.", "The formation energy is relative to fcc Pd (ferromagnetic in r²SCAN, unlike the real metal; the moments lower that metal by about 10 meV per Pd atom), ω-Ti (lower in r²SCAN than its usual form) and trigonal Te.", "No lower state came from starting with parallel or opposed spins. The first, coarse run had moments, which died in the relaxation."]}, "run_times": {"relaxation_and_ground_state": ["The learned potential PET-MAD, first guess at the structure, which DFT may not use (10 atoms): 15 s on 4 vCPUs (AMD EPYC).", "r²SCAN single point, 2 runs (10 atoms): 12 s (50 k-points, spin-polarised) and 13 s (200 k-points, light settings) on 4 vCPUs (AMD EPYC).", "r²SCAN single point, 9 runs: from 9 s (10 atoms, 200 k-points, spin-polarised, light settings) to 35 s (20 atoms, 100 k-points, spin-polarised, light settings) on 16 vCPUs (AMD EPYC), summing to 2.6 min.", "r²SCAN relaxation, 2 runs (10 atoms, 196 k-points, spin-polarised, 6 steps): 19 s each on 16 vCPUs (AMD EPYC).", "r²SCAN single point with band energies (10 atoms, 200 k-points, bands at 138 k-points): 14 s on 16 vCPUs (AMD EPYC).", "r²SCAN single point with density of states (10 atoms, 81 k-points, 648-point k-mesh for the density of states): 11 s on 16 vCPUs (AMD EPYC).", "r²SCAN+SOC single point with density of states (10 atoms, 81 k-points, 648-point k-mesh for the density of states): 32 s on 16 vCPUs (AMD EPYC).", "Together these used 70 vCPU-minutes."]}}